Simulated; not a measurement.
{"formula": "KCaNpCl6", "space_group": "P-31c", "property": "band gap", "method": {"name": "HSE06, without phonons or spin–orbit coupling", "program": "dft", "known_error": "We have no test on such magnets, and in our tests on four magnetic dioxides of actinides HSE06 missed the measured gap by 0.3 eV on average."}, "notes": ["Whether the gap is direct is judged in the zone of the magnetic cell, which is twice as large as the crystal's primitive cell and folds its bands.", "Spin–orbit coupling, which is left out, splits a partly filled f shell, and may change this gap markedly.", "The remaining notes are on the crystal's structure and ground state.", "A partly filled 5f shell has several states in r²SCAN, and a calculation can end in one that is up to 0.1 eV per atom above the lowest, with another gap and another ranking of the magnetic orders.", "The ground state's moments on neptunium are the spins alone, without the orbital moments that spin–orbit coupling brings. The real moments on neptunium, and their order, may be quite different, or they may vanish.", "r²SCAN puts the filled 5f levels of neptunium too high and the empty ones too low, so the real gap may be much wider than r²SCAN's, as it was by 1.5 to 2 eV in our tests of three dioxides.", "r²SCAN+rVV10 can choose the wrong magnetic order, or give one to a crystal that really has none."], "caution": "The crystal's structure or ground state is in some doubt; see the notes after the results.", "structure": {"cell": {"a": 7.168, "c": 12.716}, "sites": [["K", "2b", 0, 0, 0], ["Ca", "2c", "1/3", "2/3", 0.25], ["Np", "2d", "2/3", "1/3", 0.25], ["Cl", "12i", -0.0023, 0.3642, 0.6312]], "relaxed_in": "r²SCAN+rVV10", "starting_structure": "a calculated one from the Alexandria database"}, "values": {"band_gap_eV": 3.84, "gap_type": "indirect, but nearly direct", "least_direct_gap_eV": 3.86, "band_gap_with_spin_orbit_eV": null}, "ground_state": {"method": "r²SCAN+rVV10", "program": "dft", "energy_above_hull_meV_per_atom": 62, "band_gap_eV": 1.92, "band_gap_with_spin_orbit_eV": 1.83, "magnetic_order": "antiferromagnetic", "kind_of_order_is_decided_in_this_method": false}, "notes_on_the_results": {"notes": ["HSE06 with spin–orbit coupling isn't set up here for magnets. The change that the coupling makes in r²SCAN+rVV10 would leave a gap of 3.75 eV, but what it does to this partly filled shell there needn't hold in HSE06.", "The remaining notes are on the crystal's structure and ground state.", "The magnetic order is undecided, since the states that were compared may fill their orbitals differently.", "In its magnetic order, a distortion strains the crystal by up to 0.8% and shifts atoms by up to 0.03 Å, which is averaged out in the structure that is given."]}, "run_times": {"this_property": ["HSE06 single point with band energies, 2 runs (36 atoms, 4 k-points, bands at 6 k-points, spin-polarised): 19 to 26 min each on 32 vCPUs (Intel Xeon).", "PBEsol+U single point, 2 runs (36 atoms, 2 k-points, spin-polarised): 41 s to 9.3 min each on 4 vCPUs (Intel Xeon).", "PBEsol+U search for the lowest filling of the orbitals (36 atoms, 2 k-points, spin-polarised, light settings): 9.6 min on 4 vCPUs (Intel Xeon).", "Together these used 26 vCPU-hours."]}}